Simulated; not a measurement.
{"formula": "ScRhCuGa", "space_group": "F-43m", "property": "Bader charges", "method": {"name": "r²SCAN, with Bader's analysis of the density", "program": "our DFT code", "known_error": "In our tests on over 100 crystals, our DFT code's and VASP's mean charges of an element differed by 0.01 e in the median, and by about 0.3 e at most, in perchlorates, where our DFT code's match a calculation with all the electrons."}, "notes": ["A Bader charge is not an oxidation state: in a salt it's usually smaller, and in an alloy it also counts how the atoms share the space.", "Our own script averages the atoms' charges, and gives any maximum of the density on a bond between two like atoms of a non-metal or metalloid to those atoms.", "Electrons between the atoms, as in an electride, count as an atom's unless the density has a maximum there."], "values": {"mean_charges_e": {"Sc": 1.56, "Rh": -1.24, "Cu": -0.39, "Ga": 0.07}, "mean_basin_volumes_Å3": {"Sc": 9.8, "Rh": 20.3, "Cu": 14.5, "Ga": 14.6}}, "structure": {"cell": {"a": 6.189}, "sites": [["Sc", "4a", 0, 0, 0], ["Rh", "4c", 0.25, 0.25, 0.25], ["Cu", "4d", 0.75, 0.75, 0.75], ["Ga", "4b", 0.5, 0.5, 0.5]], "relaxed_in": "r²SCAN", "starting_structure": "a calculated one from the Open Quantum Materials Database"}, "ground_state": {"method": "r²SCAN", "program": "our DFT code", "energy_above_hull_meV_per_atom": 107, "magnetic_order": "none"}, "run_times": {"this_property": ["Our DFT code, r²SCAN single point with Bader charges (4 atoms, 15×15×15 k-mesh): 21 s on 4 vCPUs (Intel Xeon)."]}}